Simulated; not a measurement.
{"formula": "Ni5PdBr12", "space_group": "C2/m", "property": "orbital make-up of the electronic states", "method": {"name": "r²SCAN+U+rVV10 (U = 2.4 eV on Ni), with Löwdin's projections of the states", "program": "our DFT code", "known_error": "In our tests on eleven compounds of Cr to Ni, VASP's U, which acts on other orbitals than our DFT code's, gave the d states 1 to 9 points more of the valence edge, in one made the lowest empty state another band's, and moved the d states' centre up by up to 0.4 eV and the anion's p down by up to 0.6 in the five where those were compared, while another choice of orbitals often changes a share by 10 to 60% of itself."}, "notes": ["Our DFT code projects the states on free atoms' orbitals, made orthogonal by Löwdin's method, and our own script averages over energy, so counts and shares are approximate.", "A shell's centre is the mean energy of the middle 80% of its filled states, over all its element's atoms, and its marks are the means around their 10% and 90% points. Its count includes its share of the bonds, so a formally empty shell has one too.", "Energies are from the valence-band top, and states are counted down to −12 eV, or −17 for Br 4p. A shell may have gaps between its marks, so its centre is a mean and needn't be a level. Weight in a distant band can pull a mark far out, and the centre too.", "The U lowers the filled states of the shell that it acts on and raises the empty ones, so these figures depend on its size.", "The shares of the highest filled and the lowest empty state are means over any states that are degenerate with them. Those within 0.3 eV can differ, since a flatter band nearby can outweigh that state.", "The rest of the states lies in shells that aren't named, such as most elements' outer s, or in no orbital, as between the atoms. Most metals' empty p shells aren't projected on, so their neighbours' counts and shares take in part of that weight.", "These states are calculated without spin–orbit coupling, which would split Br 4p.", "The remaining notes are on the crystal's structure and ground state.", "r²SCAN+U+rVV10 can choose the wrong magnetic order, or give one to a crystal that really has none."], "caution": "The crystal's structure or ground state is in some doubt; see the notes after the results.", "values": {"filled_shells": {"Ni 3d": {"electrons_per_atom": 8.3, "centre_eV": -4.11, "lower_mark_eV": -5.9, "upper_mark_eV": -2.4}, "Pd 4d": {"electrons_per_atom": 8.8, "centre_eV": -2.54, "lower_mark_eV": -4.6, "upper_mark_eV": -0.8}, "Br 4p": {"electrons_per_atom": 5.5, "centre_eV": -2.86, "lower_mark_eV": -5.1, "upper_mark_eV": -1.2}}, "shares_within_0.3_eV_of_the_valence_band_top_percent": {"Br 4p": 66, "Pd 4d": 30, "Ni 3d": 1, "the rest": 2}, "shares_within_0.3_eV_of_the_conduction_band_bottom_percent": {"Pd 4d": 51, "Br 4p": 43, "Ni 3d": 4, "the rest": 3}, "shares_of_the_highest_filled_state_percent": {"Br 4p": 70, "Pd 4d": 27, "Ni 3d": 2, "the rest": 1}, "shares_of_the_lowest_empty_state_percent": {"Pd 4d": 51, "Br 4p": 42, "Ni 3d": 3, "the rest": 3}}, "structure": {"cell": {"a": 6.384, "b": 11.057, "c": 12.404, "beta": 99.88}, "sites": [["Ni", "2a", 0, 0, 0], ["Ni", "4g", 0, 0.3334, 0], ["Ni", "4h", 0, 0.1667, 0.5], ["Pd", "2d", 0, 0.5, 0.5], ["Br", "4i", 0.1963, 0, 0.6192], ["Br", "4i", 0.3722, 0, 0.1166], ["Br", "8j", 0.1279, 0.1666, 0.8838], ["Br", "8j", 0.2115, 0.3283, 0.6192]], "relaxed_in": "r²SCAN+U+rVV10 (U = 2.4 eV on Ni)", "starting_structure": "a calculated one from the Alexandria database"}, "ground_state": {"method": "r²SCAN+U+rVV10", "program": "our DFT code", "energy_above_hull_meV_per_atom": 12, "magnetic_order": "ferrimagnetic"}, "notes_on_the_results": {"notes": ["The remaining notes are on the crystal's structure and ground state.", "The crystal has moments on Pd, which has no U, and in our tests on such compounds the gap in r²SCAN+U+rVV10 was typically a third of HSE06's."]}, "run_times": {"this_property": ["Our DFT code, r²SCAN+U+rVV10 single point with density of states (18 atoms, 75 k-points, 500-point k-mesh for the density of states, spin-polarised): 3.2 min on 16 vCPUs (Intel Xeon)."]}}